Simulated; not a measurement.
{"formula": "ScNi2Si2", "space_group": "I4/mmm", "property": "pair of antisites", "of": {"defect": "Ni and Si on each other's sites", "charge": 0}, "method": {"name": "r²SCAN supercell, relaxed in a fixed cell", "program": "dft", "known_error": "It wasn't checked against measurement; in our tests larger cells changed it by up to 0.52 eV, and may change it by more where the two atoms aren't neighbours or leave their sites."}, "notes": ["Two nearby atoms of unlike elements, from among Ni, Sc and Si, were exchanged in a supercell of 60 atoms that repeats every 9.5 Å, and all atoms were relaxed in the fixed cell."], "structure": {"cell": {"a": 3.794, "c": 9.527}, "sites": [["Sc", "2a", 0, 0, 0], ["Ni", "4d", 0, 0.5, 0.25], ["Si", "4e", 0, 0, 0.3782]], "relaxed_in": "r²SCAN", "starting_structure": "a calculated one from the Materials Project"}, "values": {"energy_to_exchange_two_nearby_atoms_eV": 1.92}, "ground_state": {"method": "r²SCAN", "program": "dft", "energy_above_hull_meV_per_atom": 0, "magnetic_order": "none"}, "notes_on_the_results": {"notes": ["The cheapest pair is Ni–Si (2.26 Å), whose exchange takes 1.92 eV.", "The mean distance to the atoms that were nearest to each site goes from 2.26 to 2.36 Å with Si on Ni's site (3 Si and 1 Ni, which end at 2.20 to 2.44 Å) and from 2.27 to 2.29 Å with Ni on Si's site (2 Si and 3 Ni, which end at 2.13 to 2.39 Å).", "A learned potential (PET-OMat) gave DFT its first guess, and found no other low minimum by pushing the atoms around this pair, leaving aside any in which it goes back. Further pairs were relaxed only with that potential, which puts Ni–Sc (3.05 Å) and Sc–Si (2.92 Å) higher, though it can misrank them."]}, "run_times": {"this_property": ["The learned potential PET-OMat, relaxations of a supercell with an antisite pair (60 atoms, 3 defect positions): 34 s on 16 vCPUs (AMD EPYC).", "r²SCAN relaxation in a fixed cell, 2 runs (60 atoms, 3×3×3 k-mesh, 4 steps): 62 to 69 s each on 16 vCPUs (AMD EPYC).", "r²SCAN single point, 4 runs: from 26 s (5 atoms, 2,160 k-points) to 4.4 min (60 atoms, 180 k-points) on 16 vCPUs (AMD EPYC), summing to 9.3 min.", "r²SCAN single point (5 atoms, 324 k-points): 8 s on 4 vCPUs (Intel Xeon).", "Together these used 3.2 vCPU-hours.", "Its runs, timed or not, include those on the perfect crystal."]}}